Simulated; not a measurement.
{"formula": "ZnSnO3", "space_group": "R3c", "property": "point defect", "of": {"defect": "O vacancy"}, "method": {"name": "HSE06 supercell at one k-point, with the atoms held where r²SCAN left them after a search in PBEsol, and corrected for its size", "program": "VASP 6.6.1, with our DFT code for the band gap and the permittivities, and pydefect 0.10.1 for the correction", "known_error": "Seven anion vacancies' levels were 0.5 eV from measured ones on average."}, "notes": ["Charges from +2 to 0 were calculated, in a supercell of 80 atoms whose images lie 10.5 Å apart. There, at one mean-value k-point, away from Γ, VASP relaxed seven defect structures with PBEsol, and then, with r²SCAN, the best at each charge that the defect held. A relaxation stops, often at its first step in the second functional, once it is predicted to gain under 4 meV more in the first or 8 meV in the second, and that gain is counted. One that runs out of steps may have up to 50 meV left. The size correction (after Kumagai and Oba) uses a static permittivity of 13 to 22 by axis.", "VASP then ran HSE06 on four of the defect's structures and on the perfect cell, with the atoms held. Those are the states that were stable in r²SCAN or might become so, and the hybrid hasn't tested any other charge. The valence-band top is the perfect cell's highest level, moved by r²SCAN's step from its k-point to the true top, and the gap of 3.1 eV is HSE06's by our DFT code. These values leave out spin–orbit coupling, which hardly changes the ground state's gap.", "The remaining notes are on the crystal's structure and ground state.", "The gap of an oxide of Zn, Cd, In or tetravalent Sn in r²SCAN is often half the real one."], "caution": "Some of these results are doubtful; see the notes after them.", "values": {"host_band_gap_eV": 3.14, "stable_charges": null, "transition_levels": [{"charges": "+2/0", "above_valence_band_eV": null, "below_conduction_band_eV": null}]}, "structure": {"cell": {"a": 5.27, "c": 14.02}, "sites": [["Zn", "6a", 0, 0, 0], ["Sn", "6a", 0, 0, 0.2179], ["O", "18b", 0.0358, 0.3569, 0.2876]], "relaxed_in": "r²SCAN", "starting_structure": "a calculated one from the Materials Project"}, "ground_state": {"method": "r²SCAN", "program": "our DFT code", "energy_above_hull_meV_per_atom": 32, "magnetic_order": "none"}, "notes_on_the_results": {"notes": ["As the Fermi level rises through the gap, the defect's charge seems to go from +2 to 0. (+2/0) isn't settled: at a charge of +1, the study in r²SCAN, with self-interaction taken out, traps its electron, and the hybrid binds it less than that study does, and by under 0.6 eV if at all, on a structure from that study. Whatever that state's energy, the charges +2 and 0 cross 2.53 eV above the valence-band top and 0.61 eV below the conduction-band bottom. The charge of 0 may not be stable at all, since the state at a charge of +1 may lie lower. No negative state was found to be stable in the gap.", "Counting from the valence-band top, the study from r²SCAN's energies, in the same gap, has (+2/+1) at 2.26 eV; (+1/0) unsettled at 2.78 eV. That study's energy at a charge of +1 isn't plain r²SCAN's, whose self-interaction tends to spread a carrier. The trapped electron's energy is taken from its orbital, as calculated in the same structure without that carrier. Not all of that study's levels are settled.", "At a charge of +2, its 2 nearest Zn (at first 1.99 to 2.33 Å away) move about 0.2 Å outwards, and its 2 nearest Sn (at first 2.04 to 2.10 Å away) move about 0.25 Å outwards. At a charge of 0, its 2 nearest Zn (at first 1.99 to 2.33 Å away) move about 0.05 Å outwards, and its 2 nearest Sn (at first 2.04 to 2.10 Å away) move by up to 0.3 Å inwards.", "With self-interaction taken out, the study in r²SCAN traps an electron 0.88 eV from the conduction-band bottom, at a charge of +1. Methods can differ by half an eV or more on such a carrier, even on one structure.", "No run was made at a negative charge, since the search stops where PBEsol shows no level of the defect's own for more electrons, so such a state isn't ruled out.", "These further numbers aren't settled. A state at a charge of +1 isn't counted, since a carrier is bound less than in r²SCAN with its self-interaction taken out. If it is counted, then by HSE06's own states, at +2, +1 and 0, the metastable (+2/+1) lies 0.56 eV below the conduction-band bottom.", "HSE06 often makes so wide a gap too narrow, by a few tenths of an eV or, in the widest, by over 2 eV, so levels may lie further from one edge or both than is given, and one just inside the true gap may be missed.", "The remaining notes are on the crystal's structure and ground state.", "Only estimates put some other structures of this formula higher, so one may still be lower. They rest partly on a stored DFT result in VASP's r²SCAN+rVV10, shifted by a fit to the scale of our DFT code's r²SCAN, and partly on a structure that a learned potential relaxed, and DFT didn't."]}, "run_times": {"this_property": ["Our DFT code, r²SCAN single point (10 atoms, 108 k-points): 4 s on 4 vCPUs (AMD EPYC).", "Our DFT code, HSE06 single point (10 atoms, 108 k-points): 14 s on 16 vCPUs (Intel Xeon).", "Our DFT code, r²SCAN single point with band energies (10 atoms, 196 k-points, bands at 4 k-points): 5 s on 4 vCPUs (AMD EPYC).", "Our DFT code, r²SCAN DFPT Γ-point phonons, permittivity and Born charges with their ground state (10 atoms, 5×5×5 k-mesh, further k-points of its own for the field's response): 28 s on 16 vCPUs (AMD EPYC).", "pydefect, finite-size charge corrections, 12 runs: 2 s each on 4 vCPUs, summing to 24 s.", "Its runs, timed or not, include those on the perfect crystal, and the semilocal search for the defect's structures."]}}